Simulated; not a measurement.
{"formula": "ErNi4B", "space_group": "P6/mmm", "property": "Bader charges", "method": {"name": "r²SCAN, with Bader's analysis of the density", "program": "our DFT code", "known_error": "In our tests on ten compounds of lanthanides with 4f in the core, our DFT code's charge on the lanthanide was 0.03 to 0.08 e higher than VASP's, and no other element's differed by more."}, "notes": ["Sites are numbered by element in the order of the structure's list, and are given only where an element's atoms differ by 0.05 e or more.", "A Bader charge is not an oxidation state: in a salt it's usually smaller, and in an alloy it also counts how the atoms share the space.", "Our own script averages the atoms' charges, and gives any maximum of the density on a bond between two like atoms of a non-metal or metalloid to those atoms.", "Electrons between the atoms, as in an electride, count as an atom's unless the density has a maximum there.", "The remaining notes are on the crystal's structure and ground state.", "Er is calculated as trivalent, with its 4f electrons held in the core, so their moment and levels are left out. Its PAW file is pslibrary's, regenerated with an added f projector that was set by agreement with VASP."], "structure": {"cell": {"a": 4.905, "c": 6.877}, "sites": [["Er", "1a", 0, 0, 0], ["Er", "1b", 0, 0, 0.5], ["Ni", "2c", "1/3", "2/3", 0], ["Ni", "6i", 0.5, 0, 0.2911], ["B", "2d", "1/3", "2/3", 0.5]], "relaxed_in": "r²SCAN", "starting_structure": "a calculated one from the Materials Project"}, "values": {"mean_charges_e": {"Er": 1.62, "Ni": -0.32, "B": -0.32}, "charges_of_unlike_sites_e": {"Ni1": -0.37, "Ni2": -0.31}, "mean_basin_volumes_Å3": {"Er": 14.3, "Ni": 12.4, "B": 7.6}}, "ground_state": {"method": "r²SCAN", "program": "our DFT code", "energy_above_hull_meV_per_atom": 0, "magnetic_order_without_4f_moments": "none"}, "run_times": {"this_property": ["Our DFT code, r²SCAN single point with Bader charges (12 atoms, 700 k-points): 44 s on 4 vCPUs (AMD EPYC)."]}}